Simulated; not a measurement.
{"formula": "Ca6Zn2Sn", "space_group": "Immm", "property": "Bader charges", "method": {"name": "r²SCAN, with Bader's analysis of the density", "program": "our DFT code", "known_error": "In our tests on over 100 crystals, our DFT code's and VASP's mean charges of an element differed by 0.01 e in the median, and by about 0.3 e at most, in perchlorates, where our DFT code's match a calculation with all the electrons."}, "notes": ["Sites are numbered by element in the order of the structure's list, and are given only where an element's atoms differ by 0.05 e or more.", "A Bader charge is not an oxidation state: in a salt it's usually smaller, and in an alloy it also counts how the atoms share the space.", "Our own script averages the atoms' charges, and gives any maximum of the density on a bond between two like atoms of a non-metal or metalloid to those atoms.", "Electrons between the atoms, as in an electride, count as an atom's unless the density has a maximum there.", "The values leave out spin–orbit coupling."], "values": {"mean_charges_e": {"Ca": 1.21, "Zn": -1.82, "Sn": -2.64}, "charges_of_unlike_sites_e": {"Ca1": 1.18, "Ca2": 1.2, "Ca3": 1.24, "Zn1": -1.78, "Zn2": -1.87, "Sn1": -2.81, "Sn2": -2.48}, "mean_basin_volumes_Å3": {"Ca": 18.7, "Zn": 41.9, "Sn": 64.0}, "electrons_outside_the_atoms_per_formula_unit": 0.94}, "structure": {"cell": {"a": 10.167, "b": 10.297, "c": 10.563}, "sites": [["Ca", "8l", 0, 0.2966, 0.2449], ["Ca", "8m", 0.2128, 0, 0.1752], ["Ca", "8n", 0.2722, 0.3178, 0], ["Zn", "4g", 0, 0.1302, 0], ["Zn", "4i", 0, 0, 0.3837], ["Sn", "2b", 0, 0.5, 0.5], ["Sn", "2d", 0.5, 0, 0.5]], "relaxed_in": "r²SCAN", "starting_structure": "a calculated one from the Alexandria database"}, "ground_state": {"method": "r²SCAN", "program": "our DFT code", "energy_above_hull_meV_per_atom": 26, "magnetic_order": "none"}, "notes_on_the_results": {"notes": ["The density has maxima away from the nuclei, whose 0.94 electrons per formula unit belong to no atom.", "The basins leave out 6% of the cell, where the density is under 0.001 electrons per bohr³ or belongs to no atom."]}, "run_times": {"this_property": ["Our DFT code, r²SCAN single point with Bader charges (18 atoms, 192 k-points): 26 s on 16 vCPUs (AMD EPYC)."]}}